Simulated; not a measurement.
{"molecule": "Cu(OtBu)", "what": "The cross section and rate for the ionisation of (tert-butoxo)copper by electrons, with its polarisability, in the gas", "formula": "C4H9CuO", "ligands": {"OtBu": "tert-butoxo"}, "about": "Each species is calculated as one molecule in vacuum, in its lowest form found. Molecules are chosen to fill series, and some have never been made.", "series": ["The ions of M(OtBu), in the gas", "The ions of CuX, in the gas"], "method": {"structure": "The lowest form found of the neutral, a singlet, from starts that the learned potential OrbMol-v2 proposed. It was relaxed in ωB97X-D3(BJ), in PySCF.", "cross_section": "The binary-encounter-Bethe (BEB) model of Kim and Rudd (Phys. Rev. A 50, 3954), a formula with no fitted constant, on the binding and kinetic energies of Hartree–Fock orbitals from PySCF 2.15.1. Those are in def2-TZVP. The level with the largest share (97%) of the orbital that ωB97X-D3(BJ)'s ion lacks is moved to ωB97M-V's vertical ionisation energy, as is any that lies above that, and the others keep Hartree–Fock's energies, which are often too deep. The rates depend strongly on those levels, so they're rougher than the peak. It's the total over all the ions that a collision gives, but leaves out excitation followed by autoionisation. Orbitals of like energies are listed together. Atoms beyond Ne have that basis uncontracted, and SBKJC core potentials, after Huo and Kim (Chem. Phys. Lett. 319, 576). Ionisation from those cores is left out.", "on_G₀W₀'s_levels": "The same sum, on ωB97X-D3(BJ)'s orbitals in that basis, with their binding energies from PySCF's G₀W₀ (density-fitted, by analytic continuation), and with no level moved. Each estimates a band of the photoelectron spectrum, without spin–orbit coupling, though beyond about 20 eV a real band often breaks up into satellites. Levels that DFT puts deeper than 40 eV only keep DFT's energies, and are marked so. A level's make-up is Löwdin's, in the free atoms' orbitals.", "dipole_and_polarisability": "ωB97M-V without its VV10 term, in PySCF, with all electrons in x2c-TZVPPall and diffuse functions. The polarisability is the electronic part alone, from the dipole in small static fields."}, "checks_against_measurements": ["On 1 measured peak cross section of a transition metal's compound, BEB on Hartree–Fock's levels is off by 0.30 Å² (2.0%), but that is too few to judge. BEB on G₀W₀'s levels is off by 9.7%.", "The rates, and the cross sections away from the peak, aren't checked.", "On 23 measured first photoelectron bands of transition metals' compounds (mostly closed shells), G₀W₀ is off by a mean of 0.25 eV (2.6%) and at most 0.7 eV, which passes the limit of 5% that was set beforehand. Their deeper levels aren't checked.", "On 16 measured polarisabilities (of hydrides, halides, three metallocenes and OsO4), ωB97M-V is off by a mean of 0.31 Å³ (3.6%), which passes the limit of 6% that was set beforehand, as do its trends. It had no case like this one, so this counts as unchecked."], "vertical_ionisation_energy_eV": {"ωB97M-V": 8.23, "PBE0-D3(BJ)": 8.1, "r²SCAN-D4": 8.04, "B2GP-PLYP-D3(BJ)": 8.43, "CCSD(T)": 8.39}, "Hartree–Fock_orbitals_[binding_eV,kinetic_eV,electrons]": [[9.6, 72.9, 4, "moved to the ionisation energy"], [12.0, 113.3, 2], [12.3, 68.3, 2], [12.4, 49.5, 2], [13.2, 35.6, 2], [13.6, 105.6, 2], [13.8, 252.7, 2], [13.9, 199.6, 4], [14.1, 187.1, 2], [14.5, 81.4, 2], [14.5, 96.5, 2], [15.9, 36.5, 4], [16.2, 50.7, 2], [19.3, 43.7, 2], [24.6, 34.7, 4], [27.5, 42.8, 2], [33.8, 65.6, 2], [92.3, 137.1, 6], [140.9, 72.0, 2], [304.8, 436.0, 8], [556.6, 794.5, 2]], "BEB_cross_section_Å²": {"10 eV": 0.418, "12 eV": 0.885, "15 eV": 2.12, "20 eV": 5.03, "30 eV": 9.49, "50 eV": 13.8, "70 eV": 15.2, "100 eV": 15.4, "200 eV": 13.2, "500 eV": 8.45, "1000 eV": 5.33}, "its_peak": {"eV": 90, "Å²": 15.4}, "BEB_rate_coefficient_for_Maxwellian_electrons_m³_per_s": {"kT = 2 eV": {"value": 5.2e-16, "with_the_methods'_highest_and_lowest_ionisation_energies": [4.6e-16, 5.8e-16]}, "kT = 3 eV": {"value": 3.4e-15, "with_the_methods'_highest_and_lowest_ionisation_energies": [3.1e-15, 3.6e-15]}, "kT = 5 eV": {"value": 1.9e-14, "with_the_methods'_highest_and_lowest_ionisation_energies": [1.9e-14, 2e-14]}, "kT = 10 eV": {"value": 9.8e-14, "with_the_methods'_highest_and_lowest_ionisation_energies": [9.7e-14, 1e-13]}}, "on_G₀W₀'s_levels": {"G₀W₀_levels_[binding_eV,kinetic_eV,electrons,make-up]": [[8.4, 95.8, 2, "68% O 2p"], [8.6, 97.9, 2, "48% O 2p, 21% Cu 3d"], [10.0, 205.5, 2, "71% Cu 3d"], [10.6, 256.7, 4, "99% Cu 3d"], [10.7, 175.3, 4, "63% Cu 3d, 27% C 2p"], [11.9, 73.6, 4, "41% C 2p, 23% H 1s"], [12.5, 63.6, 2, "39% C 2p, 23% H 1s"], [12.7, 29.8, 2, "56% C 2p, 42% H 1s"], [13.6, 33.2, 4, "55% C 2p, 32% H 1s"], [14.9, 30.0, 4, "64% C 2p, 24% H 1s"], [15.1, 40.4, 2, "50% C 2p"], [17.5, 44.9, 2, "29% C 2p, 23% C 2s"], [21.9, 35.5, 4, "48% C 2s, 32% H 1s"], [24.0, 44.6, 2, "48% C 2s"], [28.8, 65.5, 2, "57% O 2s, 21% C 2s"], [79.0, 136.9, 6, "100% Cu 3p", "DFT's"], [122.8, 71.9, 2, "100% Cu 3s", "DFT's"], [279.1, 435.5, 8, "99% C 1s", "DFT's"], [521.1, 793.9, 2, "100% O 1s", "DFT's"]], "BEB_cross_section_Å²": {"10 eV": 0.255, "12 eV": 0.822, "15 eV": 2.52, "20 eV": 6.15, "30 eV": 11.4, "50 eV": 16.1, "70 eV": 17.5, "100 eV": 17.6, "200 eV": 15.0, "500 eV": 9.5, "1000 eV": 5.99}, "its_peak": {"eV": 86, "Å²": 17.7}, "BEB_rate_coefficient_for_Maxwellian_electrons_m³_per_s": {"kT = 2 eV": 4.9e-16, "kT = 3 eV": 3.7e-15, "kT = 5 eV": 2.3e-14, "kT = 10 eV": 1.2e-13}, "agreement": "Its first level, at 8.44 eV, is 2% above ωB97M-V's vertical ionisation energy. Its peak is 14% above that on Hartree–Fock's levels, and its rate at kT = 3 eV is 9% above theirs."}, "in_ωB97M-V": {"dipole_moment_D": 3.7, "mean_polarisability_Å³": 12.2}, "atoms_in_ωB97X-D3(BJ)_Å": "Cu 0.000 0.000 0.000; C -1.510 0.833 -2.705; C -0.372 1.704 -2.152; C -0.643 3.180 -2.477; C 0.964 1.273 -2.775; O -0.315 1.607 -0.746; H -1.314 -0.231 -2.479; H -2.461 1.114 -2.227; H -1.619 0.934 -3.798; H -1.591 3.495 -2.014; H -0.705 3.353 -3.564; H 0.162 3.807 -2.065; H 0.972 1.396 -3.871; H 1.159 0.209 -2.550; H 1.786 1.869 -2.347", "run_times": ["ωB97X-D3(BJ) relaxations of a neutral species, with its vibrations, and its single points in four functionals and with spin–orbit coupling, and its ions at that structure, its Hartree–Fock orbitals and its dipole in small fields, in PySCF (15 atoms): 631 s on 8 vCPUs (AMD EPYC).", "ωB97X-D3(BJ) single points of a neutral and its cation, with the neutral's Hartree–Fock orbitals and G0W0 levels, in PySCF (15 atoms): 175 s on 4 vCPUs (Intel Xeon)."]}